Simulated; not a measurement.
{"formula": "K2LiAlH6", "space_group": "R-3m", "property": "band gap under pressure", "method": {"name": "r²SCAN, from cells of slightly less and more volume with the shape and atoms relaxed, at 0 K", "program": "dft", "known_error": "In our tests of r²SCAN on nine mostly stiff crystals without moments, the gap's dE/d ln V was on average 1.0 eV from the measured one and its dE/dP 7 meV per GPa, though a soft crystal's error per GPa can be many times that."}, "notes": ["The remaining notes are on the crystal's structure and ground state.", "The gap in r²SCAN is typically 20 to 30% too narrow, by our tests."], "values": {"gap_slope_with_pressure_meV_per_GPa": 115, "gap_slope_with_log_volume_eV": -3.26, "least_direct_gap_slope_with_log_volume_eV": -3.71, "hydrostatic_bulk_modulus_GPa": 28.4}, "structure": {"cell": {"a": 5.564, "c": 27.142}, "sites": [["K", "6c", 0, 0, 0.127], ["K", "6c", 0, 0, 0.2863], ["Li", "6c", 0, 0, 0.4075], ["Al", "3a", 0, 0, 0], ["Al", "3b", 0, 0, 0.5], ["H", "18h", 0.1445, 0.8555, 0.4608], ["H", "18h", 0.1512, 0.8488, 0.0372]], "relaxed_in": "r²SCAN", "starting_structure": "a calculated one from the Materials Project"}, "ground_state": {"method": "r²SCAN", "program": "dft", "energy_above_hull_meV_per_atom": 0, "band_gap_eV": 3.26, "magnetic_order": "none"}, "notes_on_the_results": {"notes": ["With 2% less and more volume (steps of 0.02 in ln V), and the shape and atoms relaxed, the pressure changes by +0.59 and −0.54 GPa, which is a bulk modulus of 28.4 GPa. Each 1% of volume changes a by 0.34% and c by 0.33%.", "The r²SCAN gap changes by +66 meV when squeezed and by −64 meV when stretched, so dE/d ln V is −3.26 eV and dE/dP is 114.9 meV per GPa.", "The least direct gap changes by +75 meV when squeezed and by −73 meV when stretched, so its dE/d ln V is −3.71 eV and its dE/dP is 130.8 meV per GPa."]}, "run_times": {"this_property": ["r²SCAN relaxation in a fixed cell, 5 runs (20 atoms, 196 k-points): from 7 s (2 steps) to 14 s (4 steps) on 16 vCPUs (AMD EPYC), summing to 52 s.", "r²SCAN single point with band energies, 3 runs (20 atoms, 32 k-points, bands at 27 k-points): 8 to 9 s each on 4 vCPUs (AMD EPYC), summing to 26 s.", "Together these used 16 vCPU-minutes."]}}